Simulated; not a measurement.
{"series": "Wet etching by water, with 3 further water molecules: Si(SiH₃)(OH)R–H", "what_changes": "the group R on the centre", "about": "These values are gathered from the members' own records, and the series may have further members that aren't given here. A pair of members is compared in the methods that have both. The methods disagree on it if two put it in opposite orders, each by more than any stated margin, and it's otherwise too close to tell if one is within that margin. Signs are counted likewise. A percentage is null where the mean size is within the margin. Agreement between methods doesn't show that they're right.", "quantities": [{"quantity": "the free-energy barrier at 25 °C, in kJ/mol, as the largest rise from the separate reactants, their complex or an intermediate", "methods_and_checks": ["Each cluster is a free molecule, whose name gives the bond that breaks after a dash, or as atoms 1 and 2 of its SMILES, and one step's rate isn't a film's etch rate. The functionals' values are def2-TZVPD single points by PySCF 2.15.1, in SMD water unless another continuum is named, on B3LYP-D4's structures, which a learned potential proposed, and with B3LYP-D4's vibrations. Any CCSD(T) is Psi4 1.11's DLPNO, with MP2's correction to the basis limit and ωB97M-V's solvation. The separate reactants are the cluster alone, and the etchant with its waters, each at 1 mol/L but for water, which is pure. Every method's barrier is along the path whose top is the lowest found by ωB97M-V, though it may start from a minimum beside that path, and every method's highest free energy is on that same path, which needn't be the lowest by the other methods. These calculations missed their check against measurements. ωB97M-V's barriers are 13 kJ/mol (17%) off on average for molecules in water, and order 49 of 53 clearly different pairs rightly, but its differences are about as far off as the measured ones are large. Against films' etch rates it's 27 kJ/mol (30%) off for Si, Ge and their compounds, and 44 (54%) too low for metals' oxides. It orders only 24 of 35 clear pairs of films rightly, and wrongly makes nitride faster than silica in dilute HF, and Ge slower than Si in H₂O₂."]}, {"quantity": "the path's highest free energy above the separate reactants at 25 °C, in kJ/mol", "methods_and_checks": ["Each cluster is a free molecule, whose name gives the bond that breaks after a dash, or as atoms 1 and 2 of its SMILES, and one step's rate isn't a film's etch rate. The functionals' values are def2-TZVPD single points by PySCF 2.15.1, in SMD water unless another continuum is named, on B3LYP-D4's structures, which a learned potential proposed, and with B3LYP-D4's vibrations. Any CCSD(T) is Psi4 1.11's DLPNO, with MP2's correction to the basis limit and ωB97M-V's solvation. The separate reactants are the cluster alone, and the etchant with its waters, each at 1 mol/L but for water, which is pure. Every method's barrier is along the path whose top is the lowest found by ωB97M-V, though it may start from a minimum beside that path, and every method's highest free energy is on that same path, which needn't be the lowest by the other methods. These calculations missed their check against measurements. ωB97M-V's barriers are 13 kJ/mol (17%) off on average for molecules in water, and order 49 of 53 clearly different pairs rightly, but its differences are about as far off as the measured ones are large. Against films' etch rates it's 27 kJ/mol (30%) off for Si, Ge and their compounds, and 44 (54%) too low for metals' oxides. It orders only 24 of 35 clear pairs of films rightly, and wrongly makes nitride faster than silica in dilute HF, and Ge slower than Si in H₂O₂."], "members": [{"member": "Si(SiH₃)₂(OH)–H", "ωB97M-V": 99.6, "PBE0-D3(BJ)": 89.5, "r²SCAN-D4": 81.5, "LC-ωPBE-D3(BJ)": 100.5, "CCSD(T)": 111.6, "ωB97M-V in C-PCM": 109.0}, {"member": "Si(GeH₃)(SiH₃)(OH)–H", "ωB97M-V": 108.3, "PBE0-D3(BJ)": 97.7, "r²SCAN-D4": 86.8, "LC-ωPBE-D3(BJ)": 107.2, "ωB97M-V in C-PCM": 119.4}, {"member": "Si(SiH₃)(SnH₃)(OH)–H", "ωB97M-V": 113.3, "PBE0-D3(BJ)": 101.3, "r²SCAN-D4": 89.1, "LC-ωPBE-D3(BJ)": 113.2, "ωB97M-V in C-PCM": 117.7}, {"member": "Si(SiH₃)(CH₃)(OH)–H", "ωB97M-V": 120.1, "PBE0-D3(BJ)": 108.4, "r²SCAN-D4": 99.0, "LC-ωPBE-D3(BJ)": 118.8, "CCSD(T)": 133.8, "ωB97M-V in C-PCM": 132.6}, {"member": "Si(SiH₃)(NH₂)(OH)–H", "ωB97M-V": 81.4, "PBE0-D3(BJ)": 68.9, "r²SCAN-D4": 53.0, "LC-ωPBE-D3(BJ)": 77.3, "CCSD(T)": 92.1, "ωB97M-V in C-PCM": 84.4}, {"member": "Si(OSiH₃)(SiH₃)(OH)–H", "ωB97M-V": 93.6, "PBE0-D3(BJ)": 80.9, "r²SCAN-D4": 71.5, "LC-ωPBE-D3(BJ)": 94.0, "CCSD(T)": 103.4, "ωB97M-V in C-PCM": 96.5}, {"member": "Si(BH₃⁻)(SiH₃)(OH)–H", "ωB97M-V": 147.9, "PBE0-D3(BJ)": 135.4, "r²SCAN-D4": 126.0, "LC-ωPBE-D3(BJ)": 148.3, "CCSD(T)": 163.7, "ωB97M-V in C-PCM": 152.9}, {"member": "Si(SiH₃)(PH₂)(OH)–H", "ωB97M-V": 101.5, "PBE0-D3(BJ)": 86.3, "r²SCAN-D4": 76.4, "LC-ωPBE-D3(BJ)": 99.2, "CCSD(T)": 110.7, "ωB97M-V in C-PCM": 107.0}, {"member": "Si(AsH₂)(SiH₃)(OH)–H", "ωB97M-V": 101.5, "PBE0-D3(BJ)": 88.7, "r²SCAN-D4": 81.9, "LC-ωPBE-D3(BJ)": 99.0, "ωB97M-V in C-PCM": 107.4}], "agreement": {"margin": 4.0, "all methods": {"on_each_member's_sign": {"agree": 9, "disagree": 0}, "on_each_pair's_order": {"agree": 32, "disagree": 0, "too_close_to_tell": 4}}, "PBE0-D3(BJ) against ωB97M-V": {"on_each_member's_sign": {"agree": 9, "disagree": 0}, "on_each_pair's_order": {"agree": 32, "disagree": 0, "too_close_to_tell": 4}, "mean_difference": -12.2, "mean_absolute_difference_as_percent_of_the_mean_size": 11.4, "mean_absolute_difference_in_changes_between_members_as_percent_of_their_mean_size": 7.8}, "r²SCAN-D4 against ωB97M-V": {"on_each_member's_sign": {"agree": 9, "disagree": 0}, "on_each_pair's_order": {"agree": 32, "disagree": 0, "too_close_to_tell": 4}, "mean_difference": -22.4, "mean_absolute_difference_as_percent_of_the_mean_size": 20.9, "mean_absolute_difference_in_changes_between_members_as_percent_of_their_mean_size": 17.0}, "LC-ωPBE-D3(BJ) against ωB97M-V": {"on_each_member's_sign": {"agree": 9, "disagree": 0}, "on_each_pair's_order": {"agree": 33, "disagree": 0, "too_close_to_tell": 3}, "mean_difference": -1.08, "mean_absolute_difference_as_percent_of_the_mean_size": 1.4, "mean_absolute_difference_in_changes_between_members_as_percent_of_their_mean_size": 9.3}, "ωB97M-V in C-PCM against ωB97M-V": {"on_each_member's_sign": {"agree": 9, "disagree": 0}, "on_each_pair's_order": {"agree": 32, "disagree": 0, "too_close_to_tell": 4}, "mean_difference": 6.63, "mean_absolute_difference_as_percent_of_the_mean_size": 6.2, "mean_absolute_difference_in_changes_between_members_as_percent_of_their_mean_size": 19.4}, "CCSD(T) against ωB97M-V": {"on_each_member's_sign": {"agree": 6, "disagree": 0}, "on_each_pair's_order": {"agree": 14, "disagree": 0, "too_close_to_tell": 1}, "mean_difference": 11.9, "mean_absolute_difference_as_percent_of_the_mean_size": 11.1, "mean_absolute_difference_in_changes_between_members_as_percent_of_their_mean_size": 11.1}}}, {"quantity": "the free energy of the whole reaction with the neutral reagent, between separate molecules with no explicit water at 25 °C, in kJ/mol", "methods_and_checks": ["Each cluster is a free molecule, whose name gives the bond that breaks after a dash, or as atoms 1 and 2 of its SMILES, and one step's rate isn't a film's etch rate. The functionals' values are def2-TZVPD single points by PySCF 2.15.1, in SMD water unless another continuum is named, on B3LYP-D4's structures, which a learned potential proposed, and with B3LYP-D4's vibrations. Any CCSD(T) is Psi4 1.11's DLPNO, with MP2's correction to the basis limit and ωB97M-V's solvation. The separate reactants are the cluster alone, and the etchant with its waters, each at 1 mol/L but for water, which is pure."], "members": [{"member": "Si(SiH₃)₂(OH)–H", "ωB97M-V": -73.5, "PBE0-D3(BJ)": -64.8, "r²SCAN-D4": -76.7, "LC-ωPBE-D3(BJ)": -69.2, "CCSD(T)": -71.4, "ωB97M-V in C-PCM": -81.1}, {"member": "Si(GeH₃)(SiH₃)(OH)–H", "ωB97M-V": -75.5, "PBE0-D3(BJ)": -66.7, "r²SCAN-D4": -78.7, "LC-ωPBE-D3(BJ)": -71.3, "CCSD(T)": -73.6, "ωB97M-V in C-PCM": -83.0}, {"member": "Si(SiH₃)(SnH₃)(OH)–H", "ωB97M-V": -74.1, "PBE0-D3(BJ)": -65.3, "r²SCAN-D4": -77.3, "LC-ωPBE-D3(BJ)": -69.8, "CCSD(T)": -71.7, "ωB97M-V in C-PCM": -81.7}, {"member": "Si(SiH₃)(CH₃)(OH)–H", "ωB97M-V": -84.1, "PBE0-D3(BJ)": -76.2, "r²SCAN-D4": -89.0, "LC-ωPBE-D3(BJ)": -79.8, "CCSD(T)": -82.0, "ωB97M-V in C-PCM": -91.3}, {"member": "Si(SiH₃)(NH₂)(OH)–H", "ωB97M-V": -86.3, "PBE0-D3(BJ)": -78.9, "r²SCAN-D4": -93.0, "LC-ωPBE-D3(BJ)": -81.5, "CCSD(T)": -85.0, "ωB97M-V in C-PCM": -93.8}, {"member": "Si(OSiH₃)(SiH₃)(OH)–H", "ωB97M-V": -92.2, "PBE0-D3(BJ)": -83.9, "r²SCAN-D4": -97.3, "LC-ωPBE-D3(BJ)": -87.3, "CCSD(T)": -90.9, "ωB97M-V in C-PCM": -100.3}, {"member": "Si(BH₃⁻)(SiH₃)(OH)–H", "ωB97M-V": -75.2, "PBE0-D3(BJ)": -66.7, "r²SCAN-D4": -78.7, "LC-ωPBE-D3(BJ)": -70.8, "CCSD(T)": -72.8, "ωB97M-V in C-PCM": -81.4}, {"member": "Si(SiH₃)(PH₂)(OH)–H", "ωB97M-V": -79.2, "PBE0-D3(BJ)": -71.3, "r²SCAN-D4": -83.9, "LC-ωPBE-D3(BJ)": -75.1, "CCSD(T)": -77.6, "ωB97M-V in C-PCM": -86.7}, {"member": "Si(AsH₂)(SiH₃)(OH)–H", "ωB97M-V": -78.6, "PBE0-D3(BJ)": -70.4, "r²SCAN-D4": -83.0, "LC-ωPBE-D3(BJ)": -74.6, "CCSD(T)": -76.4, "ωB97M-V in C-PCM": -86.3}], "agreement": {"margin": 4.0, "all methods": {"on_each_member's_sign": {"agree": 9, "disagree": 0}, "on_each_pair's_order": {"agree": 24, "disagree": 0, "too_close_to_tell": 12}}, "PBE0-D3(BJ) against ωB97M-V": {"on_each_member's_sign": {"agree": 9, "disagree": 0}, "on_each_pair's_order": {"agree": 24, "disagree": 0, "too_close_to_tell": 12}, "mean_difference": 8.28, "mean_absolute_difference_as_percent_of_the_mean_size": 10.4, "mean_absolute_difference_in_changes_between_members_as_percent_of_their_mean_size": 7.7}, "r²SCAN-D4 against ωB97M-V": {"on_each_member's_sign": {"agree": 9, "disagree": 0}, "on_each_pair's_order": {"agree": 24, "disagree": 0, "too_close_to_tell": 12}, "mean_difference": -4.32, "mean_absolute_difference_as_percent_of_the_mean_size": 5.4, "mean_absolute_difference_in_changes_between_members_as_percent_of_their_mean_size": 18.3}, "LC-ωPBE-D3(BJ) against ωB97M-V": {"on_each_member's_sign": {"agree": 9, "disagree": 0}, "on_each_pair's_order": {"agree": 24, "disagree": 0, "too_close_to_tell": 12}, "mean_difference": 4.37, "mean_absolute_difference_as_percent_of_the_mean_size": 5.5, "mean_absolute_difference_in_changes_between_members_as_percent_of_their_mean_size": 4.6}, "CCSD(T) against ωB97M-V": {"on_each_member's_sign": {"agree": 9, "disagree": 0}, "on_each_pair's_order": {"agree": 24, "disagree": 0, "too_close_to_tell": 12}, "mean_difference": 1.92, "mean_absolute_difference_as_percent_of_the_mean_size": 2.4, "mean_absolute_difference_in_changes_between_members_as_percent_of_their_mean_size": 6.8}, "ωB97M-V in C-PCM against ωB97M-V": {"on_each_member's_sign": {"agree": 9, "disagree": 0}, "on_each_pair's_order": {"agree": 24, "disagree": 0, "too_close_to_tell": 12}, "mean_difference": -7.43, "mean_absolute_difference_as_percent_of_the_mean_size": 9.3, "mean_absolute_difference_in_changes_between_members_as_percent_of_their_mean_size": 7.1}}}]}